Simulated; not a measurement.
{"formula": "YbCrTeO6", "space_group": "P-31c", "property": "magnetic ground state among collinear orders", "method": {"name": "r²SCAN+U (U = 1 eV on Cr)", "program": "dft", "known_error": "On oxides and halides with a U in our tests, it told rightly whether a magnet has a net moment or is an antiferromagnet in 158 of 184, missed measured ordered moments by 0.3 μB on average, and gave an order to 10 of 11 that really have none."}, "notes": ["The moments are spins alone, and a site's is that within a sphere whose radius is about 0.4 of its atom's shortest bond.", "The values with spin–orbit coupling rest on a further run, with no atom moved and the spins started along c. All the others leave it out.", "r²SCAN binds trivalent Yb too weakly, by about 0.6 eV for each Yb atom beyond its usual error, and divalent YbCl₂ by 0.4, in our tests against measurement. It also puts Yb's filled 4f levels too high, which narrows the gap of a compound of divalent Yb or closes it.", "Beside the open 4f shell of trivalent Ce, Eu or Yb, the gap in r²SCAN+U usually opens at the 4f levels, and was 4 to 8 times too narrow in our tests on five oxides."], "caution": "Some of these results are doubtful; see the notes after them.", "values": {"magnetic_order": "antiferromagnetic", "kind_of_order_is_decided_in_this_method": false, "net_moment_μB_per_formula_unit": 0.0, "site_moments_μB": {"Yb": [0.89, -0.89], "Cr": [2.39, -2.39]}, "with_spin_orbit": {"sizes_of_spin_moments_μB": {"Yb": 0.82, "Cr": 2.39}}, "without_it_on_the_same_k_points": {"sizes_of_spin_moments_μB": {"Yb": 0.89, "Cr": 2.38}}, "list_of_orders": [{"order": "the ground state's order (spins opposed in 2/3 of the Cr–Cr pairs at 5.11 Å, 2/3 at 5.61 Å, none of the Yb–Yb pairs at 4.77 Å and 2/3 of the Cr–Yb pairs at 3.79 Å)", "energy_meV_per_magnetic_atom": -24}, {"order": "spins opposed in 2/3 of the Cr–Cr pairs at 5.11 Å, 1/3 at 5.61 Å, all of the Yb–Yb pairs at 4.77 Å and half of the Cr–Yb pairs at 3.79 Å", "energy_meV_per_magnetic_atom": -11.6}, {"order": "spins opposed in 2/3 of the Cr–Cr pairs at 5.11 Å, 2/3 at 5.61 Å, none of the Yb–Yb pairs at 4.77 Å and 1/3 of the Cr–Yb pairs at 3.79 Å", "energy_meV_per_magnetic_atom": -10.9}, {"order": "parallel spins", "energy_meV_per_magnetic_atom": 0}, {"order": "Cr opposed to Yb (spins opposed in none of the Cr–Cr pairs at 5.11 Å, none at 5.61 Å, none of the Yb–Yb pairs at 4.77 Å and all of the Cr–Yb pairs at 3.79 Å)", "energy_meV_per_magnetic_atom": 80}]}, "structure": {"cell": {"a": 5.104, "c": 9.589}, "sites": [["Yb", "2b", 0, 0, 0], ["Cr", "2c", "1/3", "2/3", 0.25], ["Te", "2d", "2/3", "1/3", 0.25], ["O", "12i", -0.0079, 0.3554, 0.139]], "relaxed_in": "r²SCAN+U (U = 1 eV on Cr)", "starting_structure": "a calculated one from the Open Quantum Materials Database"}, "ground_state": {"method": "r²SCAN+U", "program": "dft", "energy_above_hull_meV_per_atom": 0}, "notes_on_the_results": {"notes": ["By their coarse meshes of k-points, the list's energies can be several meV off.", "The magnetic order is undecided, since the states that were compared may fill their orbitals differently. The values are for the one that ends lowest. Cr spins are opposed in 2/3 of the Cr–Cr pairs at 5.10 Å and in 2/3 at 5.63 Å. Yb spins are parallel out to 4.79 Å, and opposed in 2/3 of the Yb–Yb pairs at 5.10 Å and in 2/3 at 7.00 Å. The spins form alternating (110) layers, 2.6 Å apart.", "This is the lowest state found from 13 collinear starts. The list's distances and energies, per Yb or Cr atom, are from rougher runs with fewer k-points, on the structure relaxed from parallel spins. With the two compared states relaxed and with the full k-points, this state lies 25 meV per Yb or Cr atom below parallel spins. The list leaves out further states, from +102 up. In the list, the states at 0 and +80 are metals.", "The starting structure's symmetry leaves electrons in a partly filled degenerate level, which this order's lower symmetry splits. Parallel spins weren't found with it split alike, so the difference between the two isn't a coupling of spins alone.", "The electrons with a U may settle in several states, and this is the lowest that a search found in this cell. A run that starts from free atoms' orbitals, with high parallel spins, ends instead in a metal. That lies 31 meV per atom above the lowest state that a search of the orbitals finds, with both on a starting guess that a learned potential had relaxed and DFT hadn't.", "The ground state's band edges weren't searched for again with spin–orbit coupling, so its gap with that may be too wide."]}}